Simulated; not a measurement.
{"material": "amorphous Zr₆₇Ge₅Te₂₈ oxide", "nominal_atomic_percent": {"Ge": 1.67, "O": 66.67, "Te": 9.33, "Zr": 22.33}, "how_its_cells_were_made": "The learned potential PET-MAD-S 1.6 cooled 6 melts of about 100 atoms (starting temperature 3700 to 4000 K) at 80 to 88 K/ps, with its pressure corrected to DFT's, to 45% of their starting temperature, and then to 300 K in a few ps. VASP, in r²SCAN+rVV10 without spin, then relaxed each glass's atoms and volume at 0 K. Springs kept the hot anions from pairing. So fast a quench leaves more disorder than a real glass has, and the composition may really crystallise or unmix.", "cell": "Number 2 of 6. One cell's values scatter about the glass's.", "atoms_in_the_cell": {"Ge": 1, "O": 68, "Te": 10, "Zr": 23}, "structure": {"method": "A learned potential's quench, last relaxed in r²SCAN+rVV10 by our DFT code.", "cubic_cell_side_angstrom": 11.171, "positions_angstrom": {"Ge": [[5.78, 4.52, 9.56]], "O": [[0.44, 1.99, 5.04], [5.2, 5.15, 4.31], [8.34, 10.32, 0.06], [8.17, 0.62, 2.57], [1.39, 5.22, 2.82], [10.67, 1.59, 2.11], [6.91, 8.94, 5.02], [1.22, 10.5, 10.92], [2.38, 5.7, 11.15], [0.55, 7.65, 6.18], [1.03, 10.4, 5.83], [2.98, 8.29, 9.8], [2.71, 9.92, 2.23], [4.1, 9.6, 4.58], [0.06, 2.69, 7.84], [1.65, 2.6, 2.79], [7.49, 6.38, 1.31], [5.25, 2.7, 5.18], [4.96, 1.65, 2.49], [3.95, 4.02, 1.87], [6.73, 5.36, 6.69], [9.11, 3.19, 0.81], [9.63, 3.61, 3.63], [7.45, 8.53, 2.46], [7.79, 2.1, 5.91], [3.71, 9.34, 7.13], [7.26, 5.51, 9.53], [9.45, 8.51, 3.88], [0.9, 8.33, 3.84], [5.22, 9.55, 9.73], [3.23, 3.71, 7.7], [8.05, 0.3, 8.81], [8.61, 3.1, 9.09], [4.18, 3.51, 10.14], [2.94, 3.97, 5.14], [11.14, 7.52, 9.54], [10.06, 5.6, 1.55], [1.54, 7.53, 1.29], [8.84, 10.5, 5.7], [1.87, 2.04, 9.75], [9.6, 5.9, 7.31], [7.95, 5.78, 4.01], [6.34, 4.05, 0.05], [5.69, 0.94, 8.41], [10.35, 10.75, 3.84], [4.84, 7.12, 1.82], [4.72, 5.87, 9.1], [2.93, 11.0, 9.04], [0.81, 5.0, 6.19], [3.15, 6.82, 3.81], [3.22, 0.89, 4.25], [6.32, 0.24, 4.37], [0.78, 4.92, 9.1], [9.99, 8.01, 0.7], [5.83, 3.4, 8.15], [0.45, 4.0, 0.25], [8.21, 7.98, 9.68], [5.49, 9.88, 1.53], [8.86, 8.38, 6.99], [10.52, 1.33, 10.43], [6.97, 1.48, 0.21], [4.55, 0.98, 10.71], [10.43, 6.08, 4.24], [2.45, 6.56, 8.06], [2.82, 1.35, 6.97], [9.78, 5.3, 10.13], [4.25, 6.57, 6.24], [6.28, 7.96, 7.56]], "Te": [[3.41, 9.92, 10.58], [6.26, 8.13, 1.02], [0.84, 0.46, 9.44], [1.0, 9.13, 2.12], [4.95, 7.02, 4.5], [0.63, 0.88, 3.52], [9.61, 9.02, 10.28], [9.22, 4.79, 5.02], [7.34, 9.55, 6.73], [6.83, 2.06, 4.27]], "Zr": [[7.84, 6.6, 7.9], [3.84, 1.82, 8.76], [3.5, 2.87, 3.59], [7.5, 2.0, 7.93], [4.2, 7.82, 8.15], [2.79, 4.99, 9.29], [1.28, 6.28, 4.67], [11.09, 3.7, 2.11], [8.17, 10.17, 3.75], [5.14, 2.51, 0.67], [1.48, 3.01, 6.49], [8.27, 4.92, 0.16], [3.11, 5.88, 1.83], [0.3, 6.48, 7.79], [6.51, 11.1, 10.09], [0.23, 6.2, 11.13], [10.58, 3.35, 9.63], [10.61, 9.25, 5.42], [2.94, 10.72, 5.95], [4.41, 10.74, 3.08], [8.96, 6.97, 2.68], [4.94, 4.49, 6.32], [8.94, 1.16, 0.84]]}}, "density": {"method": "The volume that VASP's r²SCAN+rVV10 gave after the learned potential's quench.", "known_error": "It was 4% from the measured density (root mean square) in 45 oxide glasses and dense films.", "g_per_cm3": 5.4}, "thermal_conductivity": {"method": "Calculated by the harmonic theory of Allen and Feldman, in r²SCAN+rVV10 without spin, by our plane-wave PAW DFT code. That relaxed the cell's atoms again at its volume, to 0.003 eV/Å, and found its force constants by perturbation theory, at 500 eV and Γ. They were interpolated to 4×4×4 wavevectors, with the long-ranged forces of the Born charges. A mode's diffusivity sums its couplings to the others by the heat flux, and we gave that sum's delta function a Gaussian's standard deviation of 1 meV, which is four spacings of the lower half of the modes. The modes have Bose–Einstein statistics, and the structure is frozen at every temperature. Anharmonicity, the long free paths of sound waves, any electrons' heat and a film's interfaces are left out.", "known_error": "It usually reads low, and it failed its check on films. For about 55 bulk oxide glasses at room temperature, it gave a median 0.8 of the measured value, and 0.65 to 1.1 for eight in ten. About a quarter of those were measured as diffusivities, which we multiplied by our own heat capacities. For 19 oxide and nitride films the median was 0.8 too, but that range was 0.5 to 1.6, and it predicted the changes between one laboratory's films no better than assuming none. In–Zn and In–Ga–Zn oxides read 0.45 to 0.75, and no oxide of Hf or Zr could be checked. Other temperatures are nearly unchecked, and the cold values can be much lower still, as Si₃N₄'s was at 100 K.", "at_300_k_w_per_m_k": 0.791, "along_x_y_and_z_at_300_k_w_per_m_k": [0.831, 0.771, 0.772], "by_temperature_w_per_m_k": {"100 K": 0.391, "150 K": 0.547, "200 K": 0.657, "250 K": 0.735, "300 K": 0.791, "400 K": 0.861, "500 K": 0.9, "600 K": 0.923}}, "dielectric_response": {"method": "Perturbation theory in r²SCAN+rVV10 by our DFT code, on a shifted 2×2×2 mesh, with the ions' part from the harmonic modes at Γ. One soft mode can dominate that part in a cell.", "known_error": "These weren't themselves checked against measurements. In 356 oxide cells both constants were a median 2% above those of a method in VASP, whose static constant erred by about 25% against measured oxides. That one was 1.6 to 1.8 times too high for five of nine films with much La or Zr, and only 0.4 to 0.6 of the four highest measured constants, those of Nb₂O₅, SrTa₂O₆, LaLuO₃ and a bismuth borate.", "electronic_dielectric_constant": 4.56, "static_dielectric_constant": 19.6, "mean_born_charges_e": {"Ge": 3.8, "O": -2.43, "Te": 4.14, "Zr": 5.23}}, "run_times": ["r²SCAN+rVV10 relaxation, perturbation theory with a field and Allen–Feldman sums in our DFT code (102 atoms): 644 s on 16 vCPUs (AMD EPYC)."]}